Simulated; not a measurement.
{"formula": "Mn2Co2NiIrGa2", "space_group": "P-4m2", "property": "relaxed structure and formation energy", "method": {"name": "r²SCAN", "program": "dft", "known_error": "On magnetic metals in our tests, it missed measured formation enthalpies by 0.08 eV per atom and volumes by 2% on average. Its competing phases and elements may have used any of our builds. Put on one zero, their energies agreed within 0.13 meV per atom in nine of ten, but about one magnetic run in fifty ended in another state."}, "notes": ["A learned potential took the relaxation's first steps, and DFT finished it. No distortion of lower symmetry was looked for, except any that an order of spins or orbitals brings, so the crystal may be unstable against one.", "The values with spin–orbit coupling rest on a further run, with no atom moved and the spins started along c. All the others leave it out.", "The hull is built from a list of measured and predicted phases of these elements, in the same method. Most of those were relaxed by a learned potential and then loosely by DFT, which in a few left the potential's cell as it was.", "In our tests the cohesive energies of 22 transition metals missed by 0.4 eV per atom on average, and a compound carries its elements' errors in proportion.", "The states at the Fermi level are averaged over about 0.1 eV.", "A label such as Co1 counts that element's sites, in the structure's order.", "Our list of phases has no other structure of this formula, so none was compared.", "r²SCAN puts the magnetic metals Cr, Fe and Co too low in energy beside many of their compounds, so one that has been made can seem unstable, most of all where that element is among its competing phases. In our tests, the formation energies of CoSb, Co₂P, Zr₂Co, HfCo₂, FeGe, FeSi and Cr₃Si lay about 0.1 to 0.2 eV per atom above measured ones, but those of Pt's alloys with Cr or Fe (CrPt₃, FePt, FePt₃ and Fe₃Pt) lay about as far below.", "r²SCAN can give a metal moments that are too large, or that the real one lacks, and can choose the wrong order."], "values": {"formation_energy_eV_per_atom": -0.379, "energy_above_hull_meV_per_atom": 9, "cohesive_energy_eV_per_atom": 4.55, "band_gap_eV": 0.0, "states_at_fermi_level_per_eV_per_atom": 0.31, "unenhanced_sommerfeld_coefficient_mJ_per_K2_per_mol_of_atoms": 0.74, "density_g_per_cm3": 10.39, "volume_Å3_per_atom": 12.35, "magnetic_order": "ferromagnetic", "kind_of_order_is_decided_in_this_method": true, "net_moment_μB_per_formula_unit": 9.35, "formation_energy_with_spin_orbit_eV_per_atom": -0.376, "band_gap_with_spin_orbit_eV": 0.0, "states_at_fermi_level_with_spin_orbit_per_eV_per_atom": 0.31, "dimensions_of_bonding": 3, "is_polar": false, "nearest_neighbours_Å": {"Co–Ga": 2.49, "Ni–Ga": 2.49, "Mn–Co": 2.5, "Mn–Ir": 2.55}, "neighbours": {"Mn": "4 Co (2 at 2.50 and 2 at 2.55 Å), 2 Ni at 2.50 Å, 2 Ir at 2.55 Å and 5 Ga (1 at 2.81 and 4 at 2.91 Å)", "Co1": "4 Ga at 2.49 Å, 4 Mn at 2.50 Å, 2 Ir at 2.91 Å and 4 Ni at 2.91 Å", "Co2": "4 Mn at 2.55 Å, 4 Ga at 2.55 Å, 2 Ni at 2.91 Å and 4 Ir at 2.91 Å", "Ni": "4 Ga at 2.49 Å, 4 Mn at 2.50 Å and 6 Co at 2.91 Å", "Ir": "4 Mn at 2.55 Å, 4 Ga at 2.55 Å and 6 Co at 2.91 Å", "Ga": "4 Co (2 at 2.49 and 2 at 2.55 Å), 2 Ni at 2.49 Å, 2 Ir at 2.55 Å and 5 Mn (1 at 2.81 and 4 at 2.91 Å)"}, "lowest_mixture_of_other_formulas": [{"formula": "MnCoIrGa", "space_group": "F-43m", "share_of_atoms": 0.5, "formation_energy_eV_per_atom": -0.406, "structure_is_from": "OQMD"}, {"formula": "MnCoNiGa", "space_group": "F-43m", "share_of_atoms": 0.5, "formation_energy_eV_per_atom": -0.369, "structure_is_from": "OQMD"}], "energy_above_that_mixture_meV_per_atom": 9}, "structure": {"cell": {"a": 4.122, "c": 5.816}, "sites": [["Mn", "2g", 0, 0.5, 0.2428], ["Co", "1a", 0, 0, 0], ["Co", "1c", 0.5, 0.5, 0.5], ["Ni", "1b", 0.5, 0.5, 0], ["Ir", "1d", 0, 0, 0.5], ["Ga", "2g", 0, 0.5, 0.7592]], "relaxed_in": "r²SCAN", "before_relaxation": {"source": "a calculated one from the Open Quantum Materials Database", "space_group": "P-4m2", "cell": {"a": 4.136, "c": 5.824}, "sites": [["Mn", "2g", 0, 0.5, 0.2431], ["Co", "1a", 0, 0, 0], ["Co", "1c", 0.5, 0.5, 0.5], ["Ni", "1b", 0.5, 0.5, 0], ["Ir", "1d", 0, 0, 0.5], ["Ga", "2g", 0, 0.5, 0.7587]]}}, "notes_on_the_results": {"notes": ["The formation energy is relative to antiferromagnetic δ-Mn (lower in r²SCAN than its usual form), ferromagnetic fcc Co (lower in r²SCAN than its usual form), ferromagnetic fcc Ni, fcc Ir and α-Ga."]}, "run_times": {"relaxation_and_ground_state": ["The learned potential PET-OMat, first guess at the structure, which DFT may not use (8 atoms): 11 s on 4 vCPUs (AMD EPYC).", "r²SCAN single point, 10 runs (8 atoms, spin-polarised): from 13 s (96 k-points) to 48 s (864 k-points) on 4 vCPUs (AMD EPYC), summing to 4.0 min.", "r²SCAN single point, 8 runs (spin-polarised): from 18 s to 51 s (both of those: 16 atoms, 196 k-points, light settings) on 16 vCPUs (AMD EPYC), summing to 3.9 min.", "r²SCAN relaxation, 4 runs (spin-polarised): from 14 s (8 atoms, 392 k-points, 4 steps) to 54 s (16 atoms, 200 k-points, 5 steps) on 16 vCPUs (AMD EPYC), summing to 2.0 min.", "r²SCAN single point with band energies (8 atoms, 864 k-points, bands at 207 k-points, spin-polarised): 25 s on 16 vCPUs (AMD EPYC).", "r²SCAN single point with density of states (8 atoms, 245 k-points, 1,960-point k-mesh for the density of states, spin-polarised): 18 s on 16 vCPUs (AMD EPYC).", "r²SCAN+SOC single point with density of states (8 atoms, 245 k-points, 1,960-point k-mesh for the density of states): 38 s on 16 vCPUs (AMD EPYC).", "Together these used 2.2 vCPU-hours."]}}